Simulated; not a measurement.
{"formula": "LaBS3", "space_group": "P2_1/m", "property": "band gap", "method": {"name": "HSE06, without phonons or spin–orbit coupling, but for the values that name the coupling", "program": "dft", "known_error": "In our tests on 150 semiconductors to which it gave 1 to 4 eV, HSE06 missed the measured gap by 0.3 eV on average, and was up to about 1 eV too narrow in ionic ones."}, "notes": ["HSE06's band edges were sought on its k-mesh, at points where the ground state's bands lie at or near their edges, and where its own levels pointed to a narrower gap. So a place that symmetry doesn't fix is usually taken from those bands, and is only rough.", "Coordinates of k are in the reciprocal axes of the conventional cell."], "caution": "The crystal's structure or ground state is in some doubt; see the notes after the results.", "structure": {"cell": {"a": 5.377, "b": 6.184, "c": 7.007, "beta": 109.31}, "sites": [["La", "2e", 0.1521, 0.25, 0.2939], ["B", "2e", 0.2138, 0.25, 0.7609], ["S", "2e", 0.9316, 0.25, 0.8481], ["S", "4f", 0.3188, 0.505, 0.6889]], "relaxed_in": "r²SCAN", "starting_structure": "a calculated one from the Alexandria database"}, "values": {"band_gap_eV": 2.22, "gap_type": "indirect, but nearly direct", "valence_top_at": "near k = (0.57, 0, −0.3)", "conduction_bottom_at": "near k = (0.41, 0, −0.63)", "least_direct_gap_eV": 2.24, "least_direct_gap_at": "near k = (0.41, 0, −0.63)", "band_gap_with_spin_orbit_eV": 2.22}, "measured": ["Measured on LaBS3 (Pna21): band gap 2.9 eV (powder, diffuse reflectance).", "Measured on LaBS3 (Pna21): band gap 3.18 eV."], "ground_state": {"method": "r²SCAN", "program": "dft", "energy_above_hull_meV_per_atom": 66, "band_gap_eV": 1.7, "magnetic_order": "none"}, "notes_on_the_results": {"notes": ["At their nearest, the two edges' k-points lie 0.06 Å⁻¹ apart.", "Spin–orbit coupling doesn't change the gap in r²SCAN on this structure, and so is taken not to change HSE06's.", "The remaining notes are on the crystal's structure and ground state.", "The crystal lies 66 meV per atom above another structure of this formula, one built by analogy with a form of PrBS₃, in space group Pna2_1."]}, "run_times": {"this_property": ["HSE06 single point with band energies (10 atoms, 48 k-points, bands at 5 k-points): 13 s on 16 vCPUs (AMD EPYC).", "r²SCAN+SOC single point with band energies (10 atoms, 48 k-points, with a search for the band edges over many further k-points): 7 s on 16 vCPUs (AMD EPYC).", "Together these used 5.3 vCPU-minutes.", "Of these, the runs added for a study of the band edges with spin–orbit coupling (methods run: r²SCAN+SOC) used 1.9 vCPU-minutes.", "A calculation may also rest on runs that weren't added for it."]}}